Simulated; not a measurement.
{"formula": "LaPd2As2", "space_group": "I4/mmm", "property": "surface energy and work function", "of": {"face": "(1 0 1)", "termination": "As, with Pd at 0.52 Å beneath it as cut"}, "method": {"name": "r²SCAN on a slab", "program": "dft", "known_error": "In our r²SCAN tests, work functions were 0.2 eV too low on average and up to 0.7 (37 faces of 16 crystals), and five elements' mean surface energies within 21% of measurement; compounds' are untested."}, "notes": ["The surface stress is rough: in our test on one face of a metal, it went from 0.8 to 1.9 N/m with the mesh and the thickness.", "The slab is bare and stoichiometric. A learned potential (PET-OMat) chose its cut and starting positions, from which r²SCAN relaxed it. A reconstruction may have been missed, and no other thickness was tried.", "The remaining notes are on the crystal's structure and ground state.", "A real form can lie above another if it is made at high pressure or temperature. DFT can also misrank two forms, as r²SCAN puts rutile above anatase, and hcp Co above bcc."], "caution": "The crystal's structure or ground state is in some doubt; see the notes after the results.", "values": {"surface_energy_J_per_m2": 1.04, "work_function_eV": 4.72, "tensile_surface_stress_averaged_over_directions_N_per_m": 1.0, "outer_atoms_move_out_from_slab_middle_A": {"As": -0.06}}, "structure": {"cell": {"a": 4.338, "c": 10.406}, "sites": [["La", "2a", 0, 0, 0], ["Pd", "4d", 0, 0.5, 0.25], ["As", "4e", 0, 0, 0.3794]], "relaxed_in": "r²SCAN", "starting_structure": "a calculated one from the Materials Project", "slab": {"atoms": 20, "thickness_A": 16.0, "surface_cell": {"a": 4.34, "b": 6.04, "gamma": 111.0}}}, "ground_state": {"method": "r²SCAN", "program": "dft", "energy_above_hull_meV_per_atom": 24, "magnetic_order": "none"}, "notes_on_the_results": {"notes": ["The cut breaks 16.4 La–As (3.31 Å), 8.2 La–Pd (3.39 Å), 8.2 Pd–As (2.55 Å), 8.2 Pd–Pd (3.07 Å) and 4.1 As–As (2.51 Å) bonds per nm², for the two new faces together.", "Another cut of this face gives 1.0 J/m², as the mean of its two sides.", "The remaining notes are on the crystal's structure and ground state.", "The crystal lies 24 meV per atom above another structure of this formula, one built by analogy with a form of LaNi₂As₂, in space group P4/nmm."]}, "run_times": {"this_property": ["The learned potential PET-OMat, first guess at the structure, which DFT may not use (5 atoms): 9 s on 4 vCPUs (AMD EPYC).", "The learned potential PET-OMat, screening and relaxations of candidate slabs, 3 runs (at most 112 atoms): from 63 s (1 face) to 3.1 min (13 faces) on 16 vCPUs, summing to 5.4 min.", "r²SCAN relaxation in a fixed cell, 4 runs (cell with vacuum): from 43 s to 1.7 min (both of those: 20 atoms, 81 k-points, 6 steps) on 16 vCPUs (AMD EPYC), summing to 4.5 min.", "r²SCAN single point, 5 runs: from 25 s (10 atoms, 1,183 k-points) to 63 s (20 atoms, 169 k-points, cell with vacuum) on 16 vCPUs (AMD EPYC), summing to 4.0 min.", "r²SCAN single point, 2 runs (5 atoms): 58 s (2,873 k-points) and 68 s (2,184 k-points) on 4 vCPUs (AMD EPYC).", "Together these used 3.8 vCPU-hours.", "These runs were for 4 cuts of its faces together."]}}